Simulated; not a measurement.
{"formula": "Ca4Ag3Ga", "space_group": "Pmm2", "property": "orbital make-up of the electronic states", "method": {"name": "r²SCAN, with Löwdin's projections of the states", "program": "our DFT code", "known_error": "In our tests on 61 crystals, our DFT code and VASP agreed within 0.05 eV on a centre and 1 point on a share nine times in ten, but another choice of orbitals often changes a share by 10 to 60% of itself, and typically moves a centre by 0.1 eV, or by 0.3 for an early metal's d and 0.7 for a metal's p."}, "notes": ["Our DFT code projects the states on free atoms' orbitals, made orthogonal by Löwdin's method, and our own script averages over energy, so counts and shares are approximate.", "A shell's centre is the mean energy of the middle 80% of its filled states, over all its element's atoms, and its marks are the means around their 10% and 90% points. Its count includes its share of the bonds, so a formally empty shell has one too.", "Energies are from the Fermi level, and states are counted down to −12 eV, or −17 for Ga 4s and Ga 4p. A shell may have gaps between its marks, so its centre is a mean and needn't be a level. Weight in a distant band can pull a mark far out, and the centre too.", "Densities of states are of both spins, and are converged to about 5%, except beside narrow peaks and in dips. Those at the Fermi level are averaged over about 0.1 eV, so beside a steep edge they take in its tail.", "The rest of the states lies in shells that aren't named, such as most elements' outer s, or in no orbital, as between the atoms. Most metals' empty p shells aren't projected on, so their neighbours' counts and shares take in part of that weight.", "The empty d shell of Ca is projected on for the shares, and not for the counts.", "The d shell of Ca is wide enough to take in part of the neighbours' states, so its weight at the Fermi level can be too high."], "values": {"filled_shells": {"Ag 4d": {"electrons_per_atom": 9.9, "centre_eV": -5.12, "lower_mark_eV": -5.7, "upper_mark_eV": -4.6}, "Ga 4s": {"electrons_per_atom": 1.7, "centre_eV": -5.9, "lower_mark_eV": -7.2, "upper_mark_eV": -2.2}, "Ga 4p": {"electrons_per_atom": 3.2, "centre_eV": -1.43, "lower_mark_eV": -3.9, "upper_mark_eV": -0.2}}, "states_at_the_fermi_level_per_eV_per_atom": 0.65, "mean_states_per_eV_per_atom_in_ranges_from_the_fermi_level": {"−1.5 to 0 eV": 0.45, "−0.3 to 0 eV": 0.57, "0 to 0.3 eV": 0.62, "0 to 1.5 eV": 0.68}, "shares_at_the_fermi_level_percent": {"Ca 3d": 42, "Ga 4p": 23, "Ag 4d": 2, "the rest": 33}, "states_at_the_fermi_level_per_eV_per_atom_of_its_element": {"Ca 3d": 0.54, "Ag 4d": 0.032, "Ga 4s": 0.024, "Ga 4p": 1.21}}, "structure": {"cell": {"a": 4.028, "b": 4.667, "c": 11.295}, "sites": [["Ca", "1a", 0, 0, 0], ["Ca", "1b", 0, 0.5, 0.2828], ["Ca", "1c", 0.5, 0, 0.4975], ["Ca", "1d", 0.5, 0.5, 0.7869], ["Ag", "1a", 0, 0, 0.7137], ["Ag", "1b", 0, 0.5, 0.5687], ["Ag", "1c", 0.5, 0, 0.2062], ["Ga", "1d", 0.5, 0.5, 0.0714]], "relaxed_in": "r²SCAN", "starting_structure": "a calculated one from the Alexandria database"}, "ground_state": {"method": "r²SCAN", "program": "our DFT code", "energy_above_hull_meV_per_atom": 23, "magnetic_order": "none"}, "notes_on_the_results": {"notes": ["Within 1.5 eV of the Fermi level the density of states, per eV and atom and averaged over about 0.1 eV, is highest (0.91) at the upper end of that range. Within 1.5 eV of the Fermi level it is lowest (0.20) at the lower end of that range."]}, "run_times": {"this_property": ["Our DFT code, r²SCAN single point with density of states, 2 runs (8 atoms, 288 k-points, 1,344-point k-mesh for the density of states): 41 to 44 s each on 16 vCPUs (AMD EPYC).", "Of these, the runs added for the analysis of the shells (methods run: r²SCAN) used 12 vCPU-minutes.", "Of these, the runs added for the analysis of the Fermi level (methods run: r²SCAN) used 11 vCPU-minutes.", "A calculation may also rest on runs that weren't added for it."]}}